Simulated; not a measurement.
{"film": "amorphous InGaZnO₄", "defect": "one added H", "method": "Plane-wave PAW DFT in VASP 6.6.1, with the potentials In_d, Ga_d_GW, Zn, O and H, at 450 eV, in a periodic amorphous cell of about 72 metal atoms, made self-consistent at the one k-point (¼, ¼, ¼). Each run begins with a rough one in PBEsol, which in a charged cell gives a BRMIX warning, as it starts from neutral atoms. Every run is a single point at a structure that r²SCAN relaxed in our DFT code, in a cell that a learned potential had quenched. A defect's structure is a minimum from a search about one site. It needn't be the lowest there, nor its charge the stable one. The cell has one defect for about 100 O, and a uniform background cancels any charge. Its O are matched to the perfect film's by the least movement, which also names any vacant site, and a distance from the defect is from the nearest of that site and its H. r²SCAN and LAK are meta-GGAs, and HSE06 is a screened hybrid. A quadrupole coupling, as NMR sees it, is C_Q = eQV_zz/h, where V_zz is the largest principal value in size of the electric field gradient at the nucleus, with the atoms at rest and no spin. η is that tensor's asymmetry, from 0 to 1, and near 1 the sign of C_Q means little. Q is 2.85783 for ²H, −25.58 for ¹⁷O, 772 for ¹¹⁵In, 107 for ⁷¹Ga and 122 for ⁶⁷Zn, in mb (Pyykkö, Mol. Phys. 116, 1328, 2018), the last good to 8%. The cores are frozen, so their polarisation is left out. The atoms described are any H, any hydroxyl's O, the nearest metal to any H on metal and, where electrons are trapped, the nearby metal or pair of metals whose spheres gain most s electrons in r²SCAN. Beside an H, those must also match the metals that hold the electrons in our DFT code. If that leaves no O or no metal, the most changed one is added, which is that within 4 Å whose 1s level the defect moves most, up or down. In, Ga and Zn count as bonded to O within 2.65, 2.35 and 2.5 Å, and to H within 2.45, 2.2 and 2.25, and H to O within 1.3.", "film's_making": "The film is modelled by 8 cubic, periodic and stoichiometric cells of 168 atoms, with no surface and no hydrogen of their own. A learned potential cooled each from a melt, at 10 K/ps from 1,900 to 700 K, at no pressure. r²SCAN relaxed the cells to zero pressure, though a cube keeps a shear stress of about 1 GPa, and aged them: it put a vacancy (neutral, and +2) or a proton at each O, or a hydride beside each metal atom, relaxed, undid that and relaxed again, and kept any form that was over 0.04 eV lower with no O–O or metal–metal bond. A wider search can still find lower ones. A sputtered or ALD film isn't made so, and its structure may differ.", "known_errors": "Against PySCF's r²SCAN with all electrons in 11 small molecules, the gradients at In, Ga and Zn were on average 10 to 12% too small with the usual potentials, and 2 to 4% with semicore ones, which free the next s and p shells. With either they were about 4% too small at O, and 3% too large at H. In four cells of amorphous InGaZnO₄, semicore potentials raised In's by 10%, Ga's by 9% and Zn's by 4%. No value here is corrected for that. In five defects' cells with the usual potentials, a cutoff of 600 eV or four k-points moved an element's in r²SCAN by under 1% on average. No larger cell was tried, and no second code has repeated a film.", "lab_check": "Against seven measured couplings of Zn, Ga and O in crystalline oxides and hydroxides, r²SCAN's median miss was 20%, which misses our bar of 15%, LAK's 20% and HSE06's 18%. r²SCAN's were 20 to 26% too small at three Ga, 43% at the one Zn, and up to 17% too large at three O. With semicore potentials, which we tried afterwards, its median miss was 18%. We found none at In or H, or in a film.", "series": "Quadrupole couplings: added H atoms in amorphous InGaZnO₄", "cell": {"name": "cell 6, site 161", "atoms_with_no_defect": "In24 Ga24 Zn24 O96", "side_Å": 12.75, "film's_density_g/cm³": 5.84}, "charge": "+1", "hydrogen_is": "a hydroxyl", "atoms_within_4_Å_of_the_defect_or_described_below,_by_their_numbers_in_this_cell,_xyz_in_Å": "H 168: 0.00 0.00 0.00; O 150: 0.98 -0.07 -0.14; O 101: -1.80 -0.26 -0.26; In 4: 1.08 -0.42 -2.26; In 22: 1.67 -1.79 1.13; Ga 42: -1.98 -1.66 0.89; O 125: 0.59 -0.39 2.77; O 161: -0.41 -2.71 0.90; O 145: -0.79 0.58 -2.75; Ga 30: -2.28 0.78 -1.65; In 12: 2.28 2.05 -0.44; Ga 41: 0.77 1.46 2.67; O 134: -0.70 2.36 2.07; O 73: 0.53 3.22 -0.45; Ga 32: -1.20 3.10 0.37; O 117: 2.29 1.82 1.66; O 153: 1.81 1.61 -2.49; O 97: 0.69 -2.55 -2.30; O 158: -1.90 2.61 -1.42; O 142: -2.29 -1.02 2.57; In 9: -0.05 2.66 -2.59; O 78: 3.00 -1.34 -2.02; O 133: 3.65 -0.94 1.07; O 95: 1.86 -3.50 -0.06", "nuclei": [{"nucleus": "²H of atom 168", "is": "a hydroxyl's H", "neighbours_(and_how_many_O_each_metal_has)": "nearest O at 0.991 and 1.83 Å; its O has In at 2.15 Å (6 O), In at 2.25 Å (6 O), In at 2.51 Å (6 O)", "C_Q_MHz": {"r²SCAN": 0.22, "LAK": 0.219, "HSE06": 0.22}, "η": {"r²SCAN": 0.06, "LAK": 0.06, "HSE06": 0.06}}, {"nucleus": "¹⁷O of atom 150", "is": "a hydroxyl's O", "neighbours_(and_how_many_O_each_metal_has)": "In at 2.15 Å (6 O), In at 2.25 Å (6 O), In at 2.51 Å (6 O); H at 0.991 Å", "from_the_defect_Å": 0.99, "in_the_perfect_film": "In at 2.07 Å (6 O), In at 2.12 Å (6 O), In at 2.21 Å (6 O)", "moved_from_there_Å": 0.19, "in_the_perfect_film_in_r²SCAN": {"C_Q_MHz": 4.27, "η": 0.54}, "C_Q_MHz": {"r²SCAN": -4.72, "LAK": -5.05, "HSE06": -4.69}, "η": {"r²SCAN": 0.56, "LAK": 0.48, "HSE06": 0.6}}, {"nucleus": "¹¹⁵In of atom 12", "is": "the most changed metal within 4 Å", "neighbours": "O at 2.10, 2.11, 2.12, 2.14, 2.15 and 2.51 Å; nearest metal Zn at 3.09 Å", "from_the_defect_Å": 3.1, "in_the_perfect_film": "O at 2.13, 2.13, 2.14, 2.19, 2.20 and 2.21 Å; nearest metal In at 3.14 Å", "moved_from_there_Å": 0.16, "in_the_perfect_film_in_r²SCAN": {"C_Q_MHz": 89, "η": 0.66}, "C_Q_MHz": {"r²SCAN": 256, "LAK": 254, "HSE06": 268}, "η": {"r²SCAN": 0.25, "LAK": 0.26, "HSE06": 0.25}}], "other_atoms_within_4_Å": {"columns": "the atom (and its neighbours), its distance from the defect in Å, C_Q in MHz in the perfect film in r²SCAN, the same here in r²SCAN, LAK and HSE06, and η here in r²SCAN", "rows": ["O 101 (Ga2, was Ga2Zn) 1.84 5.63 -6.28 -5.84 -6.57 0.50", "In 4 (6 O) 2.54 168 110 108 115 0.82", "In 22 (6 O) 2.70 -153 -101 -99 -107 0.78", "Ga 42 (4 O) 2.73 15.8 9.4 9.3 9.6 0.38", "O 125 (In2GaZn) 2.86 2.77 2.54 2.40 2.66 0.49", "O 161 (InGa3) 2.88 -3.25 -2.37 -2.28 -2.41 0.83", "O 145 (In3Ga) 2.92 -2.02 -1.46 -1.35 -1.54 0.76", "Ga 30 (4 O) 2.92 -13.6 15.3 15.4 16.1 0.68", "Ga 41 (4 O) 3.14 12.6 12.4 12.3 12.7 0.83", "O 134 (InGa2) 3.22 5.42 5.52 5.05 5.80 0.66", "O 73 (In3Ga) 3.30 2.49 2.72 2.61 2.76 0.57", "Ga 32 (5 O) 3.35 22.2 20.4 20.5 21.2 0.33", "O 117 (In2GaZn) 3.37 1.40 -1.10 -1.03 1.15 0.94", "O 153 (In3Ga) 3.47 -2.51 -2.48 -2.39 -2.51 0.71", "O 97 (InGa2Zn) 3.50 2.21 2.37 2.23 2.50 0.49", "O 158 (InGa2Zn) 3.53 -2.27 -2.30 -2.20 -2.32 0.80", "O 142 (In2Ga) 3.59 5.43 5.55 5.15 5.82 0.27", "In 9 (6 O) 3.71 202 216 214 228 0.84", "O 78 (InGa2) 3.85 4.98 4.81 4.49 5.01 0.59", "O 133 (In2Zn) 3.92 5.69 5.62 5.31 5.82 0.45", "O 95 (In2Ga) 3.97 5.34 5.32 5.01 5.55 0.20"]}, "run_times": ["r²SCAN ground state, with core levels and field gradients, in VASP, 2 runs (168 to 169 atoms): 497 to 647 s each on 16 vCPUs (AMD EPYC, Intel Xeon).", "LAK ground state, with core levels and field gradients, in VASP (169 atoms): 681 s on 16 vCPUs (Intel Xeon).", "HSE06 ground state, with core levels and field gradients, in VASP (169 atoms): 3,425 s on 16 vCPUs (AMD EPYC)."]}